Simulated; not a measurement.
{"formula": "Cs3PbCd2Cl9", "space_group": "P-3m1", "property": "refractive index and optical absorption", "method": {"name": "r²SCAN+rVV10 by independent particles, moved to HSE06's gap, without excitons, local fields, phonons or spin–orbit coupling", "program": "dft", "known_error": "In our tests on 54 crystals with direct gaps over 1.2 eV, it missed the refractive index measured below the gap by 3% on average, while Abbe numbers were about a quarter too high, and absorption near the edge was often only half the measured."}, "notes": ["The onsets share the error of HSE06's gap. In our tests on ten halides of Tl or Pb, HSE06 without spin–orbit coupling missed the measured gap by 0.3 eV on average, either way.", "In our tests on five halides of Tl or Pb, HSE06's gap with the coupling was 0.4 to 1.0 eV narrower than the measured one.", "Coordinates of k are in the reciprocal axes of the conventional cell.", "The remaining notes are on the crystal's structure and ground state.", "Without spin–orbit coupling, the gap in r²SCAN+rVV10 of a halide of Tl or Pb is typically about 10% too narrow.", "With spin–orbit coupling a gap in r²SCAN+rVV10 is usually too narrow, so it needn't be nearer the real one than the gap without."], "caution": "Some of these results are doubtful; see the notes after them.", "values": {"refractive_index_at_long_wavelengths": 1.84, "electronic_permittivity": 3.38, "refractive_index_at_589_nm": 1.89, "refractive_index_at_589_nm_by_polarisation": {"across c": 1.88, "along c": 1.89}, "birefringence_at_long_wavelengths": 0.006, "birefringence_at_589_nm": 0.007, "abbe_number": 23, "onset_of_direct_absorption_at_1_per_μm_eV": 4.24, "onset_above_band_gap_eV": 1.11, "onset_of_direct_absorption_at_10_per_μm_eV": 4.31, "direct_absorption_at_589_nm_per_μm": 0, "efficiency_of_an_ideal_solar_cell_0.5_μm_thick_by_direct_absorption_percent": 0.0}, "structure": {"cell": {"a": 7.551, "c": 9.286}, "sites": [["Cs", "1a", 0, 0, 0], ["Cs", "2d", "1/3", "2/3", 0.33], ["Pb", "1b", 0, 0, 0.5], ["Cd", "2d", "1/3", "2/3", 0.844], ["Cl", "3e", 0.5, 0, 0], ["Cl", "6i", 0.1734, 0.8266, 0.6782]], "relaxed_in": "r²SCAN+rVV10", "starting_structure": "a calculated one from the Alexandria database"}, "ground_state": {"method": "r²SCAN+rVV10", "program": "dft", "energy_above_hull_meV_per_atom": 8, "magnetic_order": "none"}, "notes_on_the_results": {"notes": ["Every transition is moved up by 0.60 eV, which makes the least direct gap 4.24 eV, as in HSE06. The band gap in HSE06 is 3.13 eV, and without phonons nothing is absorbed between the two.", "The transition across r²SCAN+rVV10's least direct gap, at a point near k = (0.06, 0.02, 0.5), is allowed: its Kane energy 2|p|²/m is 2.77 eV, as a mean over polarisations (0.01 across c and 8.3 along c).", "The polarisations' onsets lie close together: their spread, from where one reaches 1 per μm to where all do, is 0.03 eV.", "Up to 11 eV, the mean ε₂, smoothed by 0.1 eV, has peaks of 2.9 at 4.5 eV, 3.4 at 6.2 eV and 4.0 at 9.9 eV.", "Sunlight (AM1.5G) offers 1.3 mA/cm² above the band gap of 3.13 eV, of which a film 500 nm thick on a mirror, with no reflection at its front, absorbs 0.0 by direct transitions. With only the radiative loss of a perfect absorber with that gap, a film's efficiency would be 0.0%. With so indirect a gap a real film also absorbs with a phonon's help, as silicon does, and could be far more efficient.", "Spin–orbit coupling, which is left out, narrows the least direct gap by 0.17 eV, and may move the onsets by as much."]}, "run_times": {"this_property": ["HSE06 single point with band energies (15 atoms, 18 k-points, bands at 3 k-points): 29 s on 16 vCPUs (Intel Xeon).", "r²SCAN+rVV10 single point with independent-particle optics (15 atoms, 36 k-points, 153 bands, k·p interpolation between the k-points): 71 s on 4 vCPUs (Intel Xeon).", "r²SCAN+rVV10 single point with independent-particle optics (15 atoms, 36 k-points, 1 k-point for the optics, 39 empty bands): 42 s on 4 vCPUs (Intel Xeon).", "Together these used 15 vCPU-minutes."]}}